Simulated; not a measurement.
{"formula": "Fr4BrCl3", "space_group": "Cmmm", "property": "spin–orbit splittings at the band edges", "method": {"name": "r²SCAN with spin–orbit coupling", "program": "dft", "known_error": "In our tests on 11 semiconductors with no atom heavier than tellurium, r²SCAN's split-off energies were typically 5% under the measured ones (in Carrier and Wei, arXiv:cond-mat/0403409), while its gaps are usually too narrow, and its spin splittings have had only one test against measurement (Sakano et al., arXiv:1205.3005)."}, "notes": ["The bands, and so the gap, were made self-consistent with spin–orbit coupling, with no atom moved.", "The crystal has an inversion, which with time reversal keeps every level twofold, so no band's spins are split.", "Coordinates of k are in the reciprocal axes of the conventional cell.", "The remaining notes are on the crystal's structure and ground state.", "Nearly all the compounds of Fr from which the hull is built are copies of like elements' compounds, so a missing competing phase is likelier than usual.", "The gap of a halide in r²SCAN+rVV10 is typically 25 to 35% too narrow, by our tests.", "With spin–orbit coupling a gap in r²SCAN+rVV10 is usually too narrow, so it needn't be nearer the real one than the gap without."], "values": {"r²SCAN_gap_without_the_coupling_eV": 4.68, "r²SCAN_gap_with_the_coupling_eV": 4.5, "valence_top_at": "zone-boundary point k = (0, 1, 0.5)", "conduction_bottom_at": "Γ", "valence_spin_splitting_meV": 0, "valence_spin_splitting_coefficient_α_eV_Å": 0, "conduction_spin_splitting_meV": 0, "conduction_spin_splitting_coefficient_α_eV_Å": 0}, "structure": {"cell": {"a": 10.105, "b": 14.291, "c": 5.052}, "sites": [["Fr", "4g", 0.2413, 0, 0], ["Fr", "4j", 0, 0.2458, 0.5], ["Br", "2c", 0.5, 0, 0.5], ["Cl", "2d", 0, 0, 0.5], ["Cl", "4e", 0.25, 0.25, 0]], "relaxed_in": "r²SCAN+rVV10", "starting_structure": "a guess, made by putting other elements into another crystal's structure, with its cell estimated from like compounds, by learned potentials and a fit to DFT's volumes"}, "ground_state": {"method": "r²SCAN+rVV10", "program": "dft", "energy_above_hull_meV_per_atom": 52, "magnetic_order": "none"}, "notes_on_the_results": {"notes": ["Without the coupling, neither edge is a threefold level that lies clear of the other bands, so no split-off energy is given."]}, "run_times": {"this_property": ["r²SCAN single point, 2 runs (8 atoms): 12 s (32 k-points) and 19 s (120 k-points) on 4 vCPUs (Intel Xeon).", "r²SCAN single point with band energies, 2 runs (8 atoms, 32 k-points): 7 s (bands at 8 k-points) and 15 s (bands at 33 k-points) on 4 vCPUs (AMD EPYC).", "r²SCAN+SOC single point with band energies (8 atoms, 32 k-points, with a search for the band edges over many further k-points): 2.6 min on 16 vCPUs (AMD EPYC).", "Together these used 45 vCPU-minutes."]}}